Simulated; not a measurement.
{"formula": "In(OH)3", "space_group": "R-3", "property": "the band gap in LAK, TASK, mTASK or HLE17, semilocal stand-ins for a hybrid", "method": {"name": "a meta-GGA made for gaps, starting from the crystal as relaxed in r²SCAN", "program": "VASP 6.6.1", "settings": {"functional": "HLE17"}, "run_in": "HLE17", "in_general": "Each meta-GGA is self-consistent on the ground state's structure and magnetic order, without spin–orbit coupling. Against measured gaps, our mean signed errors for s–p semiconductors and for insulators over 4.5 eV were: TASK +0.1 and −0.5 eV, mTASK +0.4 and +0.5, LAK −0.2 and −2.4, HLE17 −0.3 and −1.7, and r²SCAN −0.6 and −2.5. All were low for oxides with empty d shells, and TASK averaged −0.7 in oxides and fluorides. VASP gives the levels, and our own scripts find the band edges. Any check in GPAW calls Libxc through a wrapper of our own for LAK and HLE17, and makes some of its PAW files afresh.", "caveats": ["HLE17's authors scaled its exchange and correlation empirically, partly to match semiconductors' measured band gaps, and this crystal may have been among those used.", "The real crystal is cubic, with each H in one of two places at random. This is an ordered model of it."]}, "structure": {"cell": {"a": 11.324, "c": 6.859}, "sites": [["In", "3a", 0, 0, 0], ["In", "9e", 0.5, 0, 0], ["O", "18f", 0.0074, 0.1629, 0.1759], ["O", "18f", 0.0528, 0.2732, 0.6037], ["H", "18f", 0.0235, 0.5992, 0.6505], ["H", "18f", 0.0734, 0.8807, 0.7382]], "relaxed_in": "r²SCAN", "starting_structure": "a calculated one from the Materials Project"}, "values": {"band_gap_in_HLE17_in_eV": 4.07, "excess_of_the_least_direct_gap_over_the_band_gap_in_HLE17_in_eV": 0.02}, "notes_on_the_results": {"notes": ["Band gap in HLE17, by VASP, on the structure that r²SCAN gave: 4.07 eV, indirect, from the zone-boundary point k = (0, 1, 0.5) to Γ. The least direct gap is 4.09 eV, at Γ. Here k is in the reciprocal axes of the conventional cell.", "Band gap in r²SCAN itself, by our DFT code in the ground state: 3.57 eV, indirect, from the zone-boundary point k = (0, 1, 0.5) to Γ."]}, "run_times": {"this_calculation": ["VASP, HLE17 ground state and band-edge search (28 atoms, 32 k-points): 10 min on 16 vCPUs (AMD EPYC)."]}}